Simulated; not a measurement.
{"formula": "TiO2", "space_group": "C2/m", "property": "point defect", "of": {"defect": "Ta on Ti's site", "site": ["Ti", "4i", 0.1007, 0, 0.2097]}, "method": {"name": "HSE06 supercell at one k-point, with the atoms held where r²SCAN left them after a search in PBEsol, and corrected for its size", "program": "VASP 6.6.1, with our DFT code for the band gap and the permittivities, and pydefect 0.10.1 for the correction", "known_error": "Twenty donors' levels were 0.13 eV from measured ones on average, but the eight deeper than 0.1 eV were 0.3 off and the worst 1.2."}, "notes": ["Charges from +1 to −1 were calculated, in a supercell of 96 atoms whose images lie 9.9 Å apart. There, at one mean-value k-point, away from Γ, VASP relaxed nine defect structures with PBEsol, and then, with r²SCAN, the best at each charge that the defect held. A relaxation stops, often at its first step in the second functional, once it is predicted to gain under 4 meV more in the first or 8 meV in the second, and that gain is counted. One that runs out of steps may have up to 50 meV left. The size correction (after Kumagai and Oba) uses a static permittivity of 26 to 32 by axis. Of two sites it is on the one that is lowest at a charge of +1, by 0.12 eV in PBEsol. Its other charges were started only there, and on another site its levels may differ.", "Only the nearest neighbours are listed, so longer bonds may be left out.", "In such a compound of Ti, HSE06's gap may be too wide as well as too narrow, and the levels' depths err with it.", "The remaining notes are on the crystal's structure and ground state.", "In a wide-gap oxide of Ti, V, Nb, Ta, Mo or W, the gap in r²SCAN is typically 0 to 15% below the measured edge of absorption, by our tests."], "caution": "Some of these results are doubtful; see the notes after them.", "values": {"host_band_gap_eV": 4.38, "stable_charges": [1, 0], "further_charges_may_be_stable": true, "transition_levels": [{"charges": "+1/0", "above_valence_band_eV": null, "below_conduction_band_eV": null}]}, "structure": {"cell": {"a": 12.187, "b": 3.733, "c": 6.561, "beta": 107.01}, "sites": [["Ti", "4i", 0.1007, 0, 0.2097], ["Ti", "4i", 0.1944, 0, 0.7827], ["O", "4i", 0.0583, 0, 0.8705], ["O", "4i", 0.133, 0, 0.5036], ["O", "4i", 0.264, 0, 0.1531], ["O", "4i", 0.3615, 0, 0.7942]], "relaxed_in": "r²SCAN", "starting_structure": "a calculated one from the Materials Project"}, "ground_state": {"method": "r²SCAN", "program": "our DFT code", "energy_above_hull_meV_per_atom": 0, "magnetic_order": "none"}, "notes_on_the_results": {"notes": ["VASP then ran HSE06 on two of the defect's structures and on the perfect cell, with the atoms held. Those are the states that were stable in r²SCAN or might become so, and the hybrid hasn't tested any other charge. The valence-band top is the perfect cell's highest level, moved by r²SCAN's step from its k-point to the true top, and the gap of 4.4 eV is HSE06's by our DFT code.", "A carrier is widely spread in the hybrid. In so small a cell its exchange with itself and the size correction then make its level too deep, so that isn't settled.", "As the Fermi level rises through the gap, the defect's charge goes from +1 to 0. (+1/0) isn't settled, and came out 4.18 eV above the valence-band top and 0.20 eV below the conduction-band bottom. No negative state was found to be stable in the gap (but no starting structure put a second electron into the first one's distortion).", "Counting from the valence-band top, the study from r²SCAN's energies, in the same gap, has (+1/0) at 4.15 eV. That study's energy at a charge of 0 isn't plain r²SCAN's, whose self-interaction tends to spread a carrier. The trapped electron's energy is taken from its orbital, as calculated in the same structure without that carrier. Not all of that study's levels are settled.", "At a charge of +1, it has 6 O at 1.89 to 2.12 Å, where Ti had 6 O at 1.85 to 2.13 Å. At a charge of 0, with one unpaired electron and 41% of the atoms' spin on one Ti, it has 6 O at 1.86 to 2.16 Å, where Ti had 6 O at 1.85 to 2.13 Å.", "At a charge of 0, HSE06 leaves a force of 0.9 eV/Å, net of any in the perfect cell, on an atom, so that state might gain up to some tenths of an eV by relaxing. At a charge of 0 a carrier has a wide orbital, which in so small a cell gains up to 0.11 eV too much by exchange with itself, so it may be bound that much less.", "Where Ta has a partly filled d or f shell, its levels are less sure, since its structures and spins are r²SCAN's, and a hybrid too can misplace such a shell. At a charge of −1 the extra electrons spread widely from each of the search's usual starting structures that settled in PBEsol, whose conduction band lies too low. So four distorted starting structures were relaxed again at a k-point where that band lies 0.13 eV higher. None gave a settled structure with those electrons localised in the gap. A DX centre isn't ruled out.", "Another form of this crystal is 2 meV per atom lower, so this one may be unstable to a distortion that this supercell can't hold."]}, "run_times": {"this_property": ["Our DFT code, r²SCAN single point (12 atoms, 72 k-points): 7 s on 4 vCPUs (AMD EPYC).", "Our DFT code, HSE06 single point with band energies (12 atoms, 36 k-points, bands at 6 k-points): 52 s on 16 vCPUs (AMD EPYC).", "Our DFT code, r²SCAN single point with band energies (12 atoms, 135 k-points, bands at 4 k-points): 7 s on 4 vCPUs (AMD EPYC).", "Our DFT code, r²SCAN DFPT Γ-point phonons, permittivity and Born charges with their ground state (12 atoms, 72 k-points, further k-points of its own for the field's response): 17 s on 16 vCPUs (AMD EPYC).", "pydefect, finite-size charge corrections, 17 runs: 2 to 4 s each on 4 vCPUs (Intel Xeon), summing to 39 s.", "Its runs, timed or not, include those on the perfect crystal, and the semilocal search for the defect's structures."]}}